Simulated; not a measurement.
{"series": "Core levels after adsorption of compounds of As on bare Cu(111)", "what_changes": "the ligands", "about": "These values are gathered from the members' own records, and the series may have further members that aren't given here. A pair of members is compared in the methods that have both. The methods disagree on it if two put it in opposite orders, each by more than any stated margin, and it's otherwise too close to tell if one is within that margin. Signs are counted likewise. A percentage is null where the mean size is within the margin. Agreement between methods doesn't show that they're right.", "quantities": [{"quantity": "As 3d5/2 binding energy from the Fermi level, in eV", "methods_and_checks": ["Plane-wave PAW DFT in VASP 6.6.1, as the difference of total energies with and without a core hole, corrected on a surface for the hole's periodic images. Each functional takes the same structure, which r²SCAN+rVV10 in our DFT code relaxed, mostly from a learned potential's proposal. Each element's binding energies are tied to one measured line, so the functionals' agreement on their size shows little, and it's their changes between members that test them. The runs have a frozen core, and on our test molecules r²SCAN's 2p shifts of Al, Si, P and S were on average 6 to 7% larger than all-electron PySCF's, by up to 0.6 eV, and some metals' were off by as large a share or more. A small shift whose initial- and final-state parts nearly cancel can be off by a larger one. A member with unlike atoms of an element gives the sort that its note names. Unless the quantity names an element, that atom can be of another element from one member to the next, as the one that binds comes first. Outside metals each face has its own zero, its vacuum level, so a change of binding energy between faces includes that of their potentials, and spectra wouldn't show it as it stands. Members can differ in their site and coverage, and their own records have the known errors."], "members": [{"member": "AsH3", "note": "3d5/2 of As in AsH3, bonded to 3 H, and to Cu of the surface; its sort is unchecked against measurements", "r²SCAN": 42.73, "RPBE": 42.68, "PBEsol": 42.58}, {"member": "AsCl3", "note": "3d5/2 of As in AsCl3, bonded to 3 Cl, and to Cu of the surface; its sort is unchecked against measurements", "r²SCAN": 43.14, "RPBE": 43.06, "PBEsol": 43.02}, {"member": "AsMe3", "note": "3d5/2 of As in AsMe3, bonded to 3 C, and to Cu of the surface; its sort is unchecked against measurements", "r²SCAN": 42.49, "RPBE": 42.51, "PBEsol": 42.4}, {"member": "AsH2(tBu)", "note": "3d5/2 of As in AsH2(tBu), bonded to 2 H and C, and to Cu of the surface; its sort is unchecked against measurements", "r²SCAN": 42.45, "RPBE": 42.45, "PBEsol": 42.34}, {"member": "As(NMe2)3", "note": "3d5/2 of As in As(NMe2)3, bonded to 3 N, and to Cu of the surface; its sort is unchecked against measurements", "r²SCAN": 43.21, "RPBE": 43.15, "PBEsol": 43.03}], "agreement": {"margin": 0.1, "all methods": {"on_each_member's_sign": {"agree": 5, "disagree": 0}, "on_each_pair's_order": {"agree": 8, "disagree": 0, "too_close_to_tell": 2}}, "RPBE against r²SCAN": {"on_each_member's_sign": {"agree": 5, "disagree": 0}, "on_each_pair's_order": {"agree": 8, "disagree": 0, "too_close_to_tell": 2}, "mean_difference": -0.034, "mean_absolute_difference_as_percent_of_the_mean_size": 0.1, "mean_absolute_difference_in_changes_between_members_as_percent_of_their_mean_size": 12.0}, "PBEsol against r²SCAN": {"on_each_member's_sign": {"agree": 5, "disagree": 0}, "on_each_pair's_order": {"agree": 8, "disagree": 0, "too_close_to_tell": 2}, "mean_difference": -0.13, "mean_absolute_difference_as_percent_of_the_mean_size": 0.3, "mean_absolute_difference_in_changes_between_members_as_percent_of_their_mean_size": 10.1}}}, {"quantity": "shift of the named atom's line from the free molecule's, in eV", "methods_and_checks": ["Plane-wave PAW DFT in VASP 6.6.1, as the difference of total energies with and without a core hole, corrected on a surface for the hole's periodic images. Each functional takes the same structure, which r²SCAN+rVV10 in our DFT code relaxed, mostly from a learned potential's proposal. Each element's binding energies are tied to one measured line, so the functionals' agreement on their size shows little, and it's their changes between members that test them. The runs have a frozen core, and on our test molecules r²SCAN's 2p shifts of Al, Si, P and S were on average 6 to 7% larger than all-electron PySCF's, by up to 0.6 eV, and some metals' were off by as large a share or more. A small shift whose initial- and final-state parts nearly cancel can be off by a larger one. A member with unlike atoms of an element gives the sort that its note names. Unless the quantity names an element, that atom can be of another element from one member to the next, as the one that binds comes first. Outside metals each face has its own zero, its vacuum level, so a change of binding energy between faces includes that of their potentials, and spectra wouldn't show it as it stands. Members can differ in their site and coverage, and their own records have the known errors."], "members": [{"member": "AsH3", "note": "3d5/2 of As in AsH3, bonded to 3 H, and to Cu of the surface; counted from free AsH3's As bonded to 3 H; its sort is unchecked against measurements", "r²SCAN": -1.37, "RPBE": -1.63, "PBEsol": -1.4}, {"member": "AsCl3", "note": "3d5/2 of As in AsCl3, bonded to 3 Cl, and to Cu of the surface; counted from free AsCl3's As bonded to 3 Cl; its sort is unchecked against measurements", "r²SCAN": -3.49, "RPBE": -3.57, "PBEsol": -3.33}, {"member": "AsMe3", "note": "3d5/2 of As in AsMe3, bonded to 3 C, and to Cu of the surface; counted from free AsMe3's As bonded to 3 C; its sort is unchecked against measurements", "r²SCAN": -0.37, "RPBE": -0.57, "PBEsol": -0.41}, {"member": "AsH2(tBu)", "note": "3d5/2 of As in AsH2(tBu), bonded to 2 H and C, and to Cu of the surface; counted from free AsH2(tBu)'s As bonded to 2 H and C; its sort is unchecked against measurements", "r²SCAN": -0.62, "RPBE": -0.84, "PBEsol": -0.65}, {"member": "As(NMe2)3", "note": "3d5/2 of As in As(NMe2)3, bonded to 3 N, and to Cu of the surface; counted from free As(NMe2)3's As bonded to 3 N; its sort is unchecked against measurements", "r²SCAN": -0.05, "RPBE": -0.24, "PBEsol": -0.06}], "agreement": {"margin": 0.1, "all methods": {"on_each_member's_sign": {"agree": 4, "disagree": 0, "too_close_to_tell": 1}, "on_each_pair's_order": {"agree": 10, "disagree": 0}}, "RPBE against r²SCAN": {"on_each_member's_sign": {"agree": 4, "disagree": 0, "too_close_to_tell": 1}, "on_each_pair's_order": {"agree": 10, "disagree": 0}, "mean_difference": -0.19, "mean_absolute_difference_as_percent_of_the_mean_size": 16.1, "mean_absolute_difference_in_changes_between_members_as_percent_of_their_mean_size": 4.9}, "PBEsol against r²SCAN": {"on_each_member's_sign": {"agree": 4, "disagree": 0, "too_close_to_tell": 1}, "on_each_pair's_order": {"agree": 10, "disagree": 0}, "mean_difference": 0.01, "mean_absolute_difference_as_percent_of_the_mean_size": 4.6, "mean_absolute_difference_in_changes_between_members_as_percent_of_their_mean_size": 5.3}}}, {"quantity": "shift from the substrate's own line, of a surface atom that the species has changed, in eV", "methods_and_checks": ["Plane-wave PAW DFT in VASP 6.6.1, as the difference of total energies with and without a core hole, corrected on a surface for the hole's periodic images. Each functional takes the same structure, which r²SCAN+rVV10 in our DFT code relaxed, mostly from a learned potential's proposal. Each element's binding energies are tied to one measured line, so the functionals' agreement on their size shows little, and it's their changes between members that test them. The runs have a frozen core, and on our test molecules r²SCAN's 2p shifts of Al, Si, P and S were on average 6 to 7% larger than all-electron PySCF's, by up to 0.6 eV, and some metals' were off by as large a share or more. A small shift whose initial- and final-state parts nearly cancel can be off by a larger one. A member with unlike atoms of an element gives the sort that its note names. Unless the quantity names an element, that atom can be of another element from one member to the next, as the one that binds comes first. Outside metals each face has its own zero, its vacuum level, so a change of binding energy between faces includes that of their potentials, and spectra wouldn't show it as it stands. Members can differ in their site and coverage, and their own records have the known errors."], "members": [{"member": "AsH3", "note": "2p3/2 of surface Cu bonded to 9 Cu, and to As of the species; its sort is unchecked against measurements", "r²SCAN": 0.18, "RPBE": 0.18, "PBEsol": 0.17}, {"member": "AsCl3", "note": "2p3/2 of surface Cu bonded to 9 Cu, and to As of the species; its sort is unchecked against measurements", "r²SCAN": 0.39, "RPBE": 0.37, "PBEsol": 0.36}, {"member": "AsMe3", "note": "2p3/2 of surface Cu bonded to 9 Cu, and to As of the species; its sort is unchecked against measurements", "r²SCAN": 0.2, "RPBE": 0.2, "PBEsol": 0.19}, {"member": "AsH2(tBu)", "note": "2p3/2 of surface Cu bonded to 9 Cu, and to As of the species; its sort is unchecked against measurements", "r²SCAN": 0.22, "RPBE": 0.21, "PBEsol": 0.21}, {"member": "As(NMe2)3", "note": "2p3/2 of surface Cu bonded to 9 Cu, and to N of the species; its sort is unchecked against measurements", "r²SCAN": -0.31, "RPBE": -0.31, "PBEsol": -0.32}], "agreement": {"margin": 0.1, "all methods": {"on_each_member's_sign": {"agree": 5, "disagree": 0}, "on_each_pair's_order": {"agree": 7, "disagree": 0, "too_close_to_tell": 3}}, "RPBE against r²SCAN": {"on_each_member's_sign": {"agree": 5, "disagree": 0}, "on_each_pair's_order": {"agree": 7, "disagree": 0, "too_close_to_tell": 3}, "mean_difference": -0.006, "mean_absolute_difference_as_percent_of_the_mean_size": 2.3, "mean_absolute_difference_in_changes_between_members_as_percent_of_their_mean_size": 3.5}, "PBEsol against r²SCAN": {"on_each_member's_sign": {"agree": 5, "disagree": 0}, "on_each_pair's_order": {"agree": 7, "disagree": 0, "too_close_to_tell": 3}, "mean_difference": -0.014, "mean_absolute_difference_as_percent_of_the_mean_size": 5.4, "mean_absolute_difference_in_changes_between_members_as_percent_of_their_mean_size": 2.8}}}, {"quantity": "C 1s binding energy from the Fermi level, in eV", "methods_and_checks": ["Plane-wave PAW DFT in VASP 6.6.1, as the difference of total energies with and without a core hole, corrected on a surface for the hole's periodic images. Each functional takes the same structure, which r²SCAN+rVV10 in our DFT code relaxed, mostly from a learned potential's proposal. Each element's binding energies are tied to one measured line, so the functionals' agreement on their size shows little, and it's their changes between members that test them. The runs have a frozen core, and on our test molecules r²SCAN's 2p shifts of Al, Si, P and S were on average 6 to 7% larger than all-electron PySCF's, by up to 0.6 eV, and some metals' were off by as large a share or more. A small shift whose initial- and final-state parts nearly cancel can be off by a larger one. A member with unlike atoms of an element gives the sort that its note names. Unless the quantity names an element, that atom can be of another element from one member to the next, as the one that binds comes first. Outside metals each face has its own zero, its vacuum level, so a change of binding energy between faces includes that of their potentials, and spectra wouldn't show it as it stands. Members can differ in their site and coverage, and their own records have the known errors."], "members": [{"member": "AsMe3", "note": "1s of C in AsMe3, bonded to 3 H and As; its own record has a doubt; its sort is unchecked against measurements. With a hole in every cell the work function is under 2 eV, so the species probably draws too many electrons.", "r²SCAN": 284.74, "RPBE": 284.74, "PBEsol": 284.67}, {"member": "AsH2(tBu)", "note": "1s of C in AsH2(tBu), bonded to 3 C and As; its own record has a doubt; its sort is unchecked against measurements. With a hole in every cell the work function is under 2 eV, so the species probably draws too many electrons.", "r²SCAN": 285.14, "RPBE": 285.13, "PBEsol": 285.2}, {"member": "As(NMe2)3", "note": "1s of C in As(NMe2)3, bonded to 3 H and N; its own record has a doubt; its sort is unchecked against measurements. With a hole in every cell the work function is under 2 eV, so the species probably draws too many electrons.", "r²SCAN": 285.79, "RPBE": 285.76, "PBEsol": 285.65}], "agreement": {"margin": 0.1, "all methods": {"on_each_member's_sign": {"agree": 3, "disagree": 0}, "on_each_pair's_order": {"agree": 3, "disagree": 0}}, "RPBE against r²SCAN": {"on_each_member's_sign": {"agree": 3, "disagree": 0}, "on_each_pair's_order": {"agree": 3, "disagree": 0}, "mean_difference": -0.0133, "mean_absolute_difference_as_percent_of_the_mean_size": 0.0, "mean_absolute_difference_in_changes_between_members_as_percent_of_their_mean_size": 2.9}, "PBEsol against r²SCAN": {"on_each_member's_sign": {"agree": 3, "disagree": 0}, "on_each_pair's_order": {"agree": 3, "disagree": 0}, "mean_difference": -0.05, "mean_absolute_difference_as_percent_of_the_mean_size": 0.0, "mean_absolute_difference_in_changes_between_members_as_percent_of_their_mean_size": 19.0}}}]}